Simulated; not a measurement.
{"formula": "Rb3AcNp2O9", "space_group": "P-3m1", "property": "magnetic ground state among collinear orders", "method": {"name": "r²SCAN+U (U = 1 eV on Np)", "program": "dft", "known_error": "Our tests don't give its error for the magnetic order of a compound of Np or Pu, and it can choose the wrong order, or give one to a crystal that really has none."}, "notes": ["The moments are spins alone, and a site's is that within a sphere whose radius is about 0.4 of its atom's shortest bond.", "A label such as O2 counts that element's sites, in the structure's order.", "The values with spin–orbit coupling rest on a further run, with no atom moved and the spins started along c. All the others leave it out. A small change in an actinide's spin doesn't show that the coupling matters little.", "The moments on neptunium are the spins alone, without the orbital moment, which opposes the spin and is usually as large or larger. The real moments on neptunium, and their order, may be quite different, or they may vanish.", "With spin–orbit coupling a gap in r²SCAN+U is usually too narrow, so it needn't be nearer the real one than the gap without."], "caution": "Some of these results are doubtful; see the notes after them.", "values": {"magnetic_order": "antiferromagnetic", "kind_of_order_is_decided_in_this_method": true, "net_moment_μB_per_formula_unit": 0.0, "site_moments_μB": {"Np": [1.08, -1.08], "O2": [0.06, -0.06]}, "with_spin_orbit": {"sizes_of_spin_moments_μB": {"Np": 1.01}}, "without_it_on_the_same_k_points": {"sizes_of_spin_moments_μB": {"Np": 1.08}}, "list_of_orders": [{"order": "the ground state's order (spins opposed in all of the Np–Np pairs at 4.32 Å and all at 6.41 Å)", "energy_meV_per_magnetic_atom": -22}, {"order": "spins opposed in all of the Np–Np pairs at 4.32 Å and none at 6.41 Å", "energy_meV_per_magnetic_atom": -21}, {"order": "spins opposed in 2/3 of the Np–Np pairs at 4.32 Å and 1/3 at 6.41 Å", "energy_meV_per_magnetic_atom": -15.0}, {"order": "spins opposed in 2/3 of the Np–Np pairs at 4.32 Å and 2/3 at 6.41 Å", "energy_meV_per_magnetic_atom": -13.7}, {"order": "parallel spins", "energy_meV_per_magnetic_atom": 0}]}, "structure": {"cell": {"a": 6.24, "c": 7.693}, "sites": [["Rb", "1a", 0, 0, 0], ["Rb", "2d", "1/3", "2/3", 0.3319], ["Ac", "1b", 0, 0, 0.5], ["Np", "2d", "1/3", "2/3", 0.8445], ["O", "3e", 0.5, 0, 0], ["O", "6i", 0.1823, 0.8177, 0.6925]], "relaxed_in": "r²SCAN+U (U = 1 eV on Np)", "starting_structure": "a calculated one from the Alexandria database"}, "ground_state": {"method": "r²SCAN+U", "program": "dft", "energy_above_hull_meV_per_atom": 26}, "notes_on_the_results": {"notes": ["By their coarse meshes of k-points, the list's energies can be several meV off.", "Spins are opposed in all of the Np–Np pairs at 4.32 Å and in none at 6.24 Å. The spins form alternating (001) layers, 2.4 to 5.3 Å apart. The pairs that O bridges at over 140° are Np–O–Np at 4.32 Å (180°), all opposed.", "This is the lowest state found from nine collinear starts. The list's distances and energies, per Np, are from rougher runs with fewer k-points, on the structure relaxed from parallel spins. With the full k-points, and relaxed only where that promised a gain, this state lies 22 meV per Np below parallel spins. Relaxing this order promised next to no gain, so its structure is the one to which the parallel start relaxed. The list leaves out further states, from −8.0 up.", "The electrons with a U may settle in several states, and this is the lowest that a search found in this cell."]}}